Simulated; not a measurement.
{"series": "added Cl, on bare Co(0001)", "what_changes": "the coverage", "about": "These values are gathered from the members' own records, and the series may have further members that aren't given here. A pair of members is compared in the methods that have both. The methods disagree on it if two put it in opposite orders, each by more than any stated margin, and it's otherwise too close to tell if one is within that margin. Signs are counted likewise. A percentage is null where the mean size is within the margin. Agreement between methods doesn't show that they're right.", "quantities": [{"quantity": "the mean energy of 1/2 Cl₂(g) → Cl(surface), in eV", "methods_and_checks": ["r²SCAN+rVV10, on the lowest structures that a search on learned potentials and DFT's relaxations found. A mean or a change counts from the starting surface. The cell keeps the untreated lattice, so a modified layer can be strained. Energies have no zero-point, thermal or spin–orbit terms, and none is a barrier. Against measurements, r²SCAN+rVV10 overbound atoms on metals by a mean 12% of their bonds (28% for halogens), where RPBE erred by 5%, and its shifts of levels were off by 38%. Both missed our marks."], "members": [{"member": "1.6 per nm², or 1/12 for each (1×1) cell of the unreconstructed face", "note": "The added atoms lie on the surface, and break none of its back bonds.", "r²SCAN+rVV10": -2.69, "RPBE": -1.9, "rev-vdW-DF2": -2.36}, {"member": "4.8 per nm², or 1/4 for each (1×1) cell of the unreconstructed face", "note": "The added atoms lie on the surface, and break none of its back bonds. Its own record lists a doubt.", "r²SCAN+rVV10": -2.67, "RPBE": -1.86, "rev-vdW-DF2": -2.35}, {"member": "6.3 per nm², or 1/3 for each (1×1) cell of the unreconstructed face", "note": "The added atoms lie on the surface, and break none of its back bonds.", "r²SCAN+rVV10": -2.66, "RPBE": -1.85, "rev-vdW-DF2": -2.36}, {"member": "9.5 per nm², or 1/2 for each (1×1) cell of the unreconstructed face", "note": "The added atoms lie on the surface, and break none of its back bonds.", "r²SCAN+rVV10": -2.29, "RPBE": -1.39, "rev-vdW-DF2": -1.94}, {"member": "14.3 per nm², or 3/4 for each (1×1) cell of the unreconstructed face", "note": "Back bonds broken in the cell: 9. Added atoms that lie beneath a neighbour: 2. Atoms other than H, N, O, S and halogens that lie over 1.2 Å from the starting places that they best match: 1 Co (up to 4.2 Å; 1 lifted by over 1.5 Å, and at most 3.9). Its own record lists a doubt.", "r²SCAN+rVV10": -1.88, "RPBE": -1.08, "rev-vdW-DF2": -1.52}, {"member": "19.0 per nm², or 1 for each (1×1) cell of the unreconstructed face", "note": "Back bonds broken in the cell: 39. Added atoms that lie beneath a neighbour: 4. Atoms other than H, N, O, S and halogens that lie over 1.2 Å from the starting places that they best match: 9 Co (up to 6.3 Å; 3 lifted by over 1.5 Å, and at most 5.9). With so many moved, another matching of the atoms could give far fewer broken and new bonds. New bonds among the surface's own atoms: 15 Co–Co. Its own record lists a doubt.", "r²SCAN+rVV10": -1.83, "RPBE": -1.05, "rev-vdW-DF2": -1.31}], "agreement": {"margin": 0.03, "RPBE against r²SCAN+rVV10": {"on_each_member's_sign": {"agree": 6, "disagree": 0}, "on_each_pair's_order": {"agree": 11, "disagree": 0, "too_close_to_tell": 4}, "mean_difference": 0.815, "mean_absolute_difference_as_percent_of_the_mean_size": 34.9, "mean_absolute_difference_in_changes_between_members_as_percent_of_their_mean_size": 9.5}, "rev-vdW-DF2 against r²SCAN+rVV10": {"on_each_member's_sign": {"agree": 6, "disagree": 0}, "on_each_pair's_order": {"agree": 12, "disagree": 0, "too_close_to_tell": 3}, "mean_difference": 0.363, "mean_absolute_difference_as_percent_of_the_mean_size": 15.5, "mean_absolute_difference_in_changes_between_members_as_percent_of_their_mean_size": 17.6}}}, {"quantity": "the change of the work function, in eV", "methods_and_checks": [{"for": ["1.6 per nm², or 1/12 for each (1×1) cell of the unreconstructed face", "4.8 per nm², or 1/4 for each (1×1) cell of the unreconstructed face", "6.3 per nm², or 1/3 for each (1×1) cell of the unreconstructed face", "9.5 per nm², or 1/2 for each (1×1) cell of the unreconstructed face"], "about": "r²SCAN+rVV10, on the lowest structures that a search on learned potentials and DFT's relaxations found. A mean or a change counts from the starting surface. The cell keeps the untreated lattice, so a modified layer can be strained. Energies have no zero-point, thermal or spin–orbit terms, and none is a barrier. Against measurements, r²SCAN+rVV10 overbound atoms on metals by a mean 12% of their bonds (28% for halogens), where RPBE erred by 5%, and its shifts of levels were off by 38%. Both missed our marks."}, {"for": ["14.3 per nm², or 3/4 for each (1×1) cell of the unreconstructed face", "19.0 per nm², or 1 for each (1×1) cell of the unreconstructed face"], "about": "r²SCAN+rVV10, on the lowest structures that a search on learned potentials and DFT's relaxations found. A mean or a change counts from the starting surface. The cell keeps the untreated lattice, so a modified layer can be strained. Energies have no zero-point, thermal or spin–orbit terms, and none is a barrier. Against measurements, r²SCAN+rVV10 overbound atoms on metals by a mean 12% of their bonds (28% for halogens), where RPBE erred by 5%, and its shifts of levels were off by 38%. Both missed our marks. A rebuilt layer's shift of levels depends on the structure that its search ended in, which all the methods share. In 76 such layers a second search moved it by a mean 22% (0.24 eV) in r²SCAN+rVV10, and by up to 2 eV, with a change of sign. It moved 78 plain overlayers' shifts by a mean 4%, and seven of those by 0.05 to 0.5 eV."}], "members": [{"member": "1.6 per nm², or 1/12 for each (1×1) cell of the unreconstructed face", "r²SCAN+rVV10": -0.02, "RPBE": -0.02, "rev-vdW-DF2": -0.04}, {"member": "4.8 per nm², or 1/4 for each (1×1) cell of the unreconstructed face", "note": "Its own record lists a doubt.", "r²SCAN+rVV10": 0.02, "RPBE": 0.07, "rev-vdW-DF2": 0.0}, {"member": "6.3 per nm², or 1/3 for each (1×1) cell of the unreconstructed face", "r²SCAN+rVV10": 0.06, "RPBE": 0.14, "rev-vdW-DF2": 0.06}, {"member": "9.5 per nm², or 1/2 for each (1×1) cell of the unreconstructed face", "r²SCAN+rVV10": 0.28, "RPBE": 0.25, "rev-vdW-DF2": 0.18}, {"member": "14.3 per nm², or 3/4 for each (1×1) cell of the unreconstructed face", "note": "Its own record lists a doubt.", "r²SCAN+rVV10": 1.71, "RPBE": 1.55, "rev-vdW-DF2": 1.33}, {"member": "19.0 per nm², or 1 for each (1×1) cell of the unreconstructed face", "note": "Its own record lists a doubt.", "r²SCAN+rVV10": 1.88, "RPBE": 1.62, "rev-vdW-DF2": 1.35}], "agreement": {"margin": 0.03, "RPBE against r²SCAN+rVV10": {"on_each_member's_sign": {"agree": 4, "disagree": 0, "too_close_to_tell": 2}, "on_each_pair's_order": {"agree": 15, "disagree": 0}, "mean_difference": -0.0533, "mean_absolute_difference_as_percent_of_the_mean_size": 14.6, "mean_absolute_difference_in_changes_between_members_as_percent_of_their_mean_size": 16.0}, "rev-vdW-DF2 against r²SCAN+rVV10": {"on_each_member's_sign": {"agree": 4, "disagree": 0, "too_close_to_tell": 2}, "on_each_pair's_order": {"agree": 14, "disagree": 0, "too_close_to_tell": 1}, "mean_difference": -0.175, "mean_absolute_difference_as_percent_of_the_mean_size": 26.4, "mean_absolute_difference_in_changes_between_members_as_percent_of_their_mean_size": 25.8}}}, {"quantity": "the energy to take off Co(g), in eV", "methods_and_checks": ["r²SCAN+rVV10. Each value is one local removal from the lowest structure that a search found, with ligands from within 5 Å. What stays behind was only relaxed, so a value is an upper bound, and can jump by several eV between members with the atom that was within reach and how well its hole heals. All the methods share those structures, so their agreement doesn't make such a jump a trend in etching. None has been checked against a measurement. The cell keeps the untreated lattice, so a modified layer can be strained. Energies have no zero-point, thermal or spin–orbit terms, and none is a barrier."], "members": [{"member": "1.6 per nm², or 1/12 for each (1×1) cell of the unreconstructed face", "note": "Bonds cut: 9 Co–Co and 1 Co–Cl.", "r²SCAN+rVV10": 6.07, "RPBE": 5.35, "rev-vdW-DF2": 6.31}, {"member": "4.8 per nm², or 1/4 for each (1×1) cell of the unreconstructed face", "note": "Bonds cut: 9 Co–Co and 1 Co–Cl. Its own record lists a doubt.", "r²SCAN+rVV10": 5.87, "RPBE": 5.17, "rev-vdW-DF2": 6.18}, {"member": "6.3 per nm², or 1/3 for each (1×1) cell of the unreconstructed face", "note": "Bonds cut: 9 Co–Co and 1 Co–Cl.", "r²SCAN+rVV10": 5.87, "RPBE": 5.14, "rev-vdW-DF2": 6.18}, {"member": "9.5 per nm², or 1/2 for each (1×1) cell of the unreconstructed face", "note": "Bonds cut: 9 Co–Co and 1 Co–Cl. Its own record lists a doubt.", "r²SCAN+rVV10": 5.39, "RPBE": 4.78, "rev-vdW-DF2": 5.79}], "agreement": {"margin": 0.03, "all methods": {"on_each_member's_sign": {"agree": 4, "disagree": 0}, "on_each_pair's_order": {"agree": 5, "disagree": 0, "too_close_to_tell": 1}}, "RPBE against r²SCAN+rVV10": {"on_each_member's_sign": {"agree": 4, "disagree": 0}, "on_each_pair's_order": {"agree": 5, "disagree": 0, "too_close_to_tell": 1}, "mean_difference": -0.69, "mean_absolute_difference_as_percent_of_the_mean_size": 11.9, "mean_absolute_difference_in_changes_between_members_as_percent_of_their_mean_size": 18.6}, "rev-vdW-DF2 against r²SCAN+rVV10": {"on_each_member's_sign": {"agree": 4, "disagree": 0}, "on_each_pair's_order": {"agree": 5, "disagree": 0, "too_close_to_tell": 1}, "mean_difference": 0.315, "mean_absolute_difference_as_percent_of_the_mean_size": 5.4, "mean_absolute_difference_in_changes_between_members_as_percent_of_their_mean_size": 23.5}}}, {"quantity": "the energy to take off CoCl₂(g), in eV", "methods_and_checks": ["r²SCAN+rVV10. Each value is one local removal from the lowest structure that a search found, with ligands from within 5 Å. What stays behind was only relaxed, so a value is an upper bound, and can jump by several eV between members with the atom that was within reach and how well its hole heals. All the methods share those structures, so their agreement doesn't make such a jump a trend in etching. None has been checked against a measurement. The cell keeps the untreated lattice, so a modified layer can be strained. Energies have no zero-point, thermal or spin–orbit terms, and none is a barrier."], "members": [{"member": "4.8 per nm², or 1/4 for each (1×1) cell of the unreconstructed face", "note": "Bonds cut: 9 Co–Co and 5 Co–Cl. It had 1 of its 2 ligands, and took 1 from other atoms. With the rest in its lowest known form it would be 5.47 eV in r²SCAN+rVV10. Its own record lists a doubt.", "r²SCAN+rVV10": 5.63, "RPBE": 3.99, "rev-vdW-DF2": 5.8}, {"member": "6.3 per nm², or 1/3 for each (1×1) cell of the unreconstructed face", "note": "Bonds cut: 5 Co–Cl and 9 Co–Co. It had 1 of its 2 ligands, and took 1 from other atoms.", "r²SCAN+rVV10": 5.63, "RPBE": 3.9, "rev-vdW-DF2": 5.79}, {"member": "9.5 per nm², or 1/2 for each (1×1) cell of the unreconstructed face", "note": "Bonds cut: 9 Co–Co and 6 Co–Cl. It had none of its 2 ligands, and took 2 from other atoms. Its own record lists a doubt.", "r²SCAN+rVV10": 3.07, "RPBE": 0.84, "rev-vdW-DF2": 2.96}, {"member": "14.3 per nm², or 3/4 for each (1×1) cell of the unreconstructed face", "note": "Bonds cut: 2 Co–Cl. It had 2 of its 2 ligands already. Its own record lists a doubt.", "r²SCAN+rVV10": 1.07, "RPBE": 0.28, "rev-vdW-DF2": 1.09}], "agreement": {"margin": 0.03, "all methods": {"on_each_member's_sign": {"agree": 4, "disagree": 0}, "on_each_pair's_order": {"agree": 5, "disagree": 0, "too_close_to_tell": 1}}, "RPBE against r²SCAN+rVV10": {"on_each_member's_sign": {"agree": 4, "disagree": 0}, "on_each_pair's_order": {"agree": 5, "disagree": 0, "too_close_to_tell": 1}, "mean_difference": -1.6, "mean_absolute_difference_as_percent_of_the_mean_size": 41.5, "mean_absolute_difference_in_changes_between_members_as_percent_of_their_mean_size": 27.2}, "rev-vdW-DF2 against r²SCAN+rVV10": {"on_each_member's_sign": {"agree": 4, "disagree": 0}, "on_each_pair's_order": {"agree": 5, "disagree": 0, "too_close_to_tell": 1}, "mean_difference": 0.06, "mean_absolute_difference_as_percent_of_the_mean_size": 3.0, "mean_absolute_difference_in_changes_between_members_as_percent_of_their_mean_size": 6.0}}}, {"quantity": "the energy to take off CoCl₃(g), in eV", "methods_and_checks": ["r²SCAN+rVV10. Each value is one local removal from the lowest structure that a search found, with ligands from within 5 Å. What stays behind was only relaxed, so a value is an upper bound, and can jump by several eV between members with the atom that was within reach and how well its hole heals. All the methods share those structures, so their agreement doesn't make such a jump a trend in etching. None has been checked against a measurement. The cell keeps the untreated lattice, so a modified layer can be strained. Energies have no zero-point, thermal or spin–orbit terms, and none is a barrier."], "members": [{"member": "4.8 per nm², or 1/4 for each (1×1) cell of the unreconstructed face", "note": "Bonds cut: 9 Co–Co and 9 Co–Cl. It had none of its 3 ligands, and took 3 from other atoms. Its own record lists a doubt.", "r²SCAN+rVV10": 6.99, "RPBE": 4.76, "rev-vdW-DF2": 6.81}, {"member": "6.3 per nm², or 1/3 for each (1×1) cell of the unreconstructed face", "note": "Bonds cut: 8 Co–Cl and 9 Co–Co. It had 1 of its 3 ligands, and took 2 from other atoms. With the rest in its lowest known form it would be 6.78 eV in r²SCAN+rVV10. Its own record lists a doubt.", "r²SCAN+rVV10": 6.93, "RPBE": 4.64, "rev-vdW-DF2": 6.81}, {"member": "9.5 per nm², or 1/2 for each (1×1) cell of the unreconstructed face", "note": "Bonds cut: 9 Co–Co and 7 Co–Cl. It had 2 of its 3 ligands, and took 1 from other atoms. With the rest in its lowest known form it would be 4.38 eV in r²SCAN+rVV10. Its own record lists a doubt.", "r²SCAN+rVV10": 4.52, "RPBE": 1.64, "rev-vdW-DF2": 4.11}, {"member": "14.3 per nm², or 3/4 for each (1×1) cell of the unreconstructed face", "note": "Bonds cut: 2 Co–Cl. It had 3 of its 3 ligands already. Its own record lists a doubt.", "r²SCAN+rVV10": 1.29, "RPBE": -0.22, "rev-vdW-DF2": 1.08}], "agreement": {"margin": 0.03, "all methods": {"on_each_member's_sign": {"agree": 3, "disagree": 1}, "on_each_pair's_order": {"agree": 5, "disagree": 0, "too_close_to_tell": 1}}, "RPBE against r²SCAN+rVV10": {"on_each_member's_sign": {"agree": 3, "disagree": 1}, "on_each_pair's_order": {"agree": 6, "disagree": 0}, "mean_difference": -2.23, "mean_absolute_difference_as_percent_of_the_mean_size": 45.2, "mean_absolute_difference_in_changes_between_members_as_percent_of_their_mean_size": 21.4}, "rev-vdW-DF2 against r²SCAN+rVV10": {"on_each_member's_sign": {"agree": 4, "disagree": 0}, "on_each_pair's_order": {"agree": 5, "disagree": 0, "too_close_to_tell": 1}, "mean_difference": -0.23, "mean_absolute_difference_as_percent_of_the_mean_size": 4.7, "mean_absolute_difference_in_changes_between_members_as_percent_of_their_mean_size": 4.6}}}]}